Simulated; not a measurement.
{"formula": "Yb", "space_group": "Fm-3m", "property": "relaxed structure and ground state", "method": {"name": "B3LYP", "program": "dft", "in_general": "The crystal is relaxed with density functional theory in a plane-wave PAW code, using B3LYP, a hybrid functional that was fitted to molecules, with a fifth of exact exchange, with spin. DFT starts from a learned potential's guess (PET-MAD or PET-OMat) where that lies near the starting structure, and from the starting structure too where the guess goes far. A few collinear magnetic orders are tried wherever a moment survives, and the relaxation keeps the starting symmetry unless such an order lowers it. All this is at 0 K, for perfectly ordered crystals, without zero-point energy, spin–orbit coupling, a Hubbard U or long-range dispersion forces. Here r²SCAN relaxes each crystal first and searches its magnetic orders. B3LYP then relaxes it again on a coarser k-mesh, and its energy is corrected to the usual mesh by the change that r²SCAN shows between the two. In HSE06, where we tested it, that leaves an error of about 2 meV per atom in an insulator, and up to 20 in a metal. Where both functionals give a crystal no moments and a gap of over 0.15 eV, and r²SCAN shows that the coarser mesh displaces its structure, that is corrected in the same way."}, "notes": ["Yb's 4f electrons are in the valence. Functionals often place such levels poorly, and we haven't tested B3LYP on them."], "structure": {"cell": {"a": 5.515}, "sites": [["Yb", "4a", 0, 0, 0]], "relaxed_in": "B3LYP", "starting_structure": "a measured one from the Crystallography Open Database", "before_relaxation": {"space_group": "Fm-3m", "cell": {"a": 5.486}, "sites": [["Yb", "4a", 0, 0, 0]]}}, "values": {"volume_Å3_per_atom": 41.94, "density_g_per_cm3": 6.85, "formation_energy_eV_per_atom": 0.0, "band_gap_eV": 0.0, "magnetic_order": "none"}, "measured": ["Measured at an unlisted temperature: a = 5.486 Å (Spedding et al., Acta Crystallographica, 1956; COD 9010997). The relaxed volume is 1.6% larger."], "notes_on_the_results": {"notes": ["Relaxed Yb: space group Fm-3m, 1 atom in the primitive cell, 41.94 Å³ per atom, 6.85 g/cm³", "Neighbours: Yb has 12 Yb at 3.90 Å [cuboctahedron].", "Formation energy: 0.000 eV per atom, from fcc Yb (space group Fm-3m).", "Magnetism: no moments. No lower state with moments came from a search in r²SCAN.", "r²SCAN had relaxed the crystal to 35.13 Å³ per atom.", "Band gap (B3LYP): none, or under 0.05 eV. The band edges aren't followed once the gap has closed, so how far the bands overlap or have crossed is unknown."]}, "run_times": {"this_calculation": ["r²SCAN single point, 5 runs (1 atom): from 2 s (11×11×11 k-mesh) to 21 s (12×12×12 k-mesh, spin-polarised, light settings) on 4 vCPUs (Intel Xeon), summing to 41 s.", "r²SCAN relaxation, 3 runs (1 atom): from 7 s (14×14×14 k-mesh, 2 steps) to 79 s (2,000 k-points, spin-polarised, 9 steps) on 4 vCPUs (Intel Xeon), summing to 97 s.", "B3LYP relaxation (1 atom, 11×11×11 k-mesh, 8 steps): 3.1 min on 16 vCPUs (Intel Xeon).", "r²SCAN single point with band energies (1 atom, 1,024 k-points, bands at 177 k-points): 5 s on 4 vCPUs (Intel Xeon).", "B3LYP single point (1 atom, 7×7×7 k-mesh): 7 s on 16 vCPUs (Intel Xeon).", "B3LYP single point with band energies, 3 runs (1 atom, 7×7×7 k-mesh): from 20 s (bands at 7 k-points) to 41 s (bands at 14 k-points) on 16 vCPUs, summing to 82 s.", "Together these used 83 vCPU-minutes."]}}